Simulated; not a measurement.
{"material": "amorphous Mg₀.₇Y₀.₃O₀.₈₄N₀.₂₁ on 4H-SiC", "family": "amorphous insulators on GaN and silicon carbide", "design": {"channel": "4H-SiC", "host": "Mg", "guest": "Y", "share": 0.3, "nitrogen": 0.2}, "what": "one periodic stack of amorphous Mg₀.₇Y₀.₃O₀.₈₄N₀.₂₁ and 4H-SiC(0001), with two interfaces", "formula": "Mg40Y17C120H24N15O55Si120", "method": "Quenched from the melt with the learned potential PET-MAD, and partly relaxed in r²SCAN with the channel's inner planes held. The barriers use this stack's line-up, HSE06 edges for the channel, and dielectric-dependent PBE0 edges for the vibrating glass. The channel is two mirrored halves, whose backs are capped with hydrogen and face each other across a gap.", "check_against_measurements": {"summary": "Barriers for holes were compared with 18 photoemission values from three groups, mostly of simple oxides on GaN. A change of insulator within one group's values was 0.63 eV off, against 1.03 eV for predicting no change, but among the metal oxides alone it was hardly better than predicting no change. Barriers for electrons failed the same check (1.6 eV off, no better than no change), and oxynitrides, the interface's own dipole and the other properties are unchecked.", "properties": {"barrier for holes": {"bar": "missed, with an error in a change of 0.63 eV, where 0.5 was allowed and predicting no change gives 1.03", "least_change_taken_as_resolved": "0.65 eV"}}, "failed": {"barrier for electrons": "an error in a change of 1.63 eV, against a bar of 0.50 and 1.60 for predicting no change"}}, "known_limit": "Against 12 measured cases on GaN and SiC, ten of this method's conduction edges were within about 0.8 eV, as often high as low. MgO's was about 3 eV too low, and that of an oxide of Al and Ti 1.5 eV too high. So a change in the barrier for electrons between insulators was no better than predicting none.", "caveats": ["By our own rule, a cell is partly crystallised if its cations' strongest Bragg peak is over half a perfect crystal's. Glassy ones have 0.15 to 0.4 of it, and some lie between.", "The hybrid's gaps of these glasses can miss those of real films by about 2 eV either way. Silica's is 9.9 eV against a measured 8.9 (Afanas'ev and Stesmans, 2000), and MgO's barriers on GaN are 2.3 eV for holes and 0.1 for electrons, against a measured 1.2 and 2.8 (Supardan and colleagues, 2019)."], "why_null": "On GaN, this method put the conduction edge about 3 eV too low for MgO, and 1.5 eV too high for an oxide of Al and Ti, so it gives no barrier for electrons for insulators like those.", "quench_ps": 13.8, "partly_crystallised": false, "strongest_bragg_peak_of_the_cations": 0.295, "barriers_ev": {"electrons": null, "holes": 1.517}, "r2scan_gap_at_one_k_point_ev": 1.792, "largest_force_left_ev_angstrom": 0.139, "structure_from_learned_potential": {"lattice_angstrom": [[9.228, 5.328, 0.0], [-9.228, 5.328, 0.0], [0.0, 0.0, 46.507]], "sites_fractional": [["Si", 0.9969, 0.4997, 0.5893], ["Si", 0.1609, 0.8349, 0.592], ["Si", 0.9908, 0.9954, 0.586], ["Si", 0.1659, 0.332, 0.5897], ["Si", 0.3285, 0.6703, 0.59], ["Si", 0.3338, 0.1735, 0.5884], ["Si", 0.5011, 0.5093, 0.589], ["Si", 0.6662, 0.8365, 0.5906], ["Si", 0.4989, 0.0086, 0.5918], ["Si", 0.6654, 0.3357, 0.5897], ["Si", 0.832, 0.6679, 0.5899], ["Si", 0.8314, 0.1629, 0.5914], ["C", 0.163, 0.6688, 0.5767], ["C", 0.3305, 0.0025, 0.577], ["C", 0.1638, 0.1662, 0.5754], ["C", 0.3313, 0.5033, 0.5762], ["C", 0.4975, 0.8375, 0.5778], ["C", 0.501, 0.3399, 0.5759], ["C", 0.6676, 0.6712, 0.5759], ["C", 0.8272, 0.9995, 0.5744], ["C", 0.666, 0.1696, 0.5768], ["C", 0.8316, 0.5006, 0.5762], ["C", 0.9975, 0.8308, 0.5751], ["C", 0.9991, 0.3334, 0.5767], ["Si", 0.166, 0.6672, 0.5356], ["Si", 0.3327, 1.0, 0.5359], ["Si", 0.1663, 0.1668, 0.5349], ["Si", 0.3328, 0.5008, 0.5353], ["Si", 0.4997, 0.8346, 0.5361], ["Si", 0.5006, 0.3345, 0.5351], ["Si", 0.6672, 0.6679, 0.5353], ["Si", 0.8314, 0.9997, 0.5347], ["Si", 0.6664, 0.1669, 0.5359], ["Si", 0.833, 0.4999, 0.5353], ["Si", 0.9997, 0.8322, 0.535], ["Si", 0.9997, 0.3332, 0.5357], ["C", 0.1667, 0.5, 0.5217], ["C", 0.3333, 0.8333, 0.5217], ["C", 0.1667, 1.0, 0.5217], ["C", 0.3333, 0.3333, 0.5217], ["C", 0.5, 0.6667, 0.5217], ["C", 0.5, 0.1667, 0.5217], ["C", 0.6667, 0.5, 0.5217], ["C", 0.8333, 0.8333, 0.5217], ["C", 0.6667, 1.0, 0.5217], ["C", 0.8333, 0.3333, 0.5217], ["C", 0.0, 0.6667, 0.5217], ["C", 0.0, 0.1667, 0.5217], ["Si", 0.1667, 0.5, 0.481], ["Si", 0.3333, 0.8333, 0.481], ["Si", 0.1667, 1.0, 0.481], ["Si", 0.3333, 0.3333, 0.481], ["Si", 0.5, 0.6667, 0.481], ["Si", 0.5, 0.1667, 0.481], ["Si", 0.6667, 0.5, 0.481], ["Si", 0.8333, 0.8333, 0.481], ["Si", 0.6667, 1.0, 0.481], ["Si", 0.8333, 0.3333, 0.481], ["Si", 0.0, 0.6667, 0.481], ["Si", 0.0, 0.1667, 0.481], ["C", 0.1667, 0.6667, 0.4674], ["C", 0.3333, 0.0, 0.4674], ["C", 0.1667, 0.1667, 0.4674], ["C", 0.3333, 0.5, 0.4674], ["C", 0.5, 0.8333, 0.4674], ["C", 0.5, 0.3333, 0.4674], ["C", 0.6667, 0.6667, 0.4674], ["C", 0.8333, 0.0, 0.4674], ["C", 0.6667, 0.1667, 0.4674], ["C", 0.8333, 0.5, 0.4674], ["C", 0.0, 0.8333, 0.4674], ["C", 0.0, 0.3333, 0.4674], ["Si", 0.1667, 0.6667, 0.4268], ["Si", 0.3333, 0.0, 0.4268], ["Si", 0.1667, 0.1667, 0.4268], ["Si", 0.3333, 0.5, 0.4268], ["Si", 0.5, 0.8333, 0.4268], ["Si", 0.5, 0.3333, 0.4268], ["Si", 0.6667, 0.6667, 0.4268], ["Si", 0.8333, 0.0, 0.4268], ["Si", 0.6667, 0.1667, 0.4268], ["Si", 0.8333, 0.5, 0.4268], ["Si", 0.0, 0.8333, 0.4268], ["Si", 0.0, 0.3333, 0.4268], ["C", 1.0, 0.5, 0.4134], ["C", 0.1667, 0.8333, 0.4134], ["C", 0.0, 0.0, 0.4134], ["C", 0.1667, 0.3333, 0.4134], ["C", 0.3333, 0.6667, 0.4134], ["C", 0.3333, 0.1667, 0.4134], ["C", 0.5, 0.5, 0.4134], ["C", 0.6667, 0.8333, 0.4134], ["C", 0.5, 1.0, 0.4134], ["C", 0.6667, 0.3333, 0.4134], ["C", 0.8333, 0.6667, 0.4134], ["C", 0.8333, 0.1667, 0.4134], ["Si", 1.0, 0.5, 0.3727], ["Si", 0.1667, 0.8333, 0.3727], ["Si", 0.0, 0.0, 0.3727], ["Si", 0.1667, 0.3333, 0.3727], ["Si", 0.3333, 0.6667, 0.3727], ["Si", 0.3333, 0.1667, 0.3727], ["Si", 0.5, 0.5, 0.3727], ["Si", 0.6667, 0.8333, 0.3727], ["Si", 0.5, 1.0, 0.3727], ["Si", 0.6667, 0.3333, 0.3727], ["Si", 0.8333, 0.6667, 0.3727], ["Si", 0.8333, 0.1667, 0.3727], ["C", 0.1667, 0.6667, 0.3591], ["C", 0.3333, 0.0, 0.3591], ["C", 0.1667, 0.1667, 0.3591], ["C", 0.3333, 0.5, 0.3591], ["C", 0.5, 0.8333, 0.3591], ["C", 0.5, 0.3333, 0.3591], ["C", 0.6667, 0.6667, 0.3591], ["C", 0.8333, 0.0, 0.3591], ["C", 0.6667, 0.1667, 0.3591], ["C", 0.8333, 0.5, 0.3591], ["C", 0.0, 0.8333, 0.3591], ["C", 0.0, 0.3333, 0.3591], ["H", 0.1667, 0.6667, 0.3361], ["H", 0.3333, 0.0, 0.3361], ["H", 0.1667, 0.1667, 0.3361], ["H", 0.3333, 0.5, 0.3361], ["H", 0.5, 0.8333, 0.3361], ["H", 0.5, 0.3333, 0.3361], ["H", 0.6667, 0.6667, 0.3361], ["H", 0.8333, 0.0, 0.3361], ["H", 0.6667, 0.1667, 0.3361], ["H", 0.8333, 0.5, 0.3361], ["H", 0.0, 0.8333, 0.3361], ["H", 0.0, 0.3333, 0.3361], ["Si", 0.0059, 0.5016, 0.0015], ["Si", 0.1652, 0.8324, 0.9995], ["Si", 0.0023, 0.0007, 0.0009], ["Si", 0.1734, 0.3379, 0.0005], ["Si", 0.3374, 0.6718, 0.9986], ["Si", 0.3346, 0.1665, 0.997], ["Si", 0.5008, 0.501, 0.9995], ["Si", 0.6705, 0.8367, 0.0024], ["Si", 0.5057, 0.003, 0.9997], ["Si", 0.6719, 0.3325, 0.9971], ["Si", 0.833, 0.6685, 0.9999], ["Si", 0.8385, 0.1668, 0.0008], ["C", 0.1706, 0.6685, 0.014], ["C", 0.3364, 0.0024, 0.0121], ["C", 0.1709, 0.1684, 0.0127], ["C", 0.3375, 0.5041, 0.0132], ["C", 0.5028, 0.8364, 0.0139], ["C", 0.5019, 0.333, 0.0113], ["C", 0.6668, 0.6658, 0.0136], ["C", 0.8376, 0.0021, 0.0148], ["C", 0.6715, 0.1686, 0.013], ["C", 0.8357, 0.5018, 0.0126], ["C", 0.9986, 0.8331, 0.0138], ["C", 0.004, 0.3337, 0.0138], ["Si", 0.1677, 0.6673, 0.0542], ["Si", 0.334, 0.0009, 0.0534], ["Si", 0.168, 0.167, 0.0539], ["Si", 0.3342, 0.5009, 0.054], ["Si", 0.4998, 0.8339, 0.0542], ["Si", 0.5, 0.3327, 0.0531], ["Si", 0.6665, 0.6659, 0.0543], ["Si", 0.8341, 0.0006, 0.0548], ["Si", 0.6673, 0.1671, 0.0539], ["Si", 0.8335, 0.5004, 0.0537], ["Si", 0.9995, 0.8328, 0.0542], ["Si", 0.0007, 0.3333, 0.0545], ["C", 0.1667, 0.5, 0.0676], ["C", 0.3333, 0.8333, 0.0676], ["C", 0.1667, 1.0, 0.0676], ["C", 0.3333, 0.3333, 0.0676], ["C", 0.5, 0.6667, 0.0676], ["C", 0.5, 0.1667, 0.0676], ["C", 0.6667, 0.5, 0.0676], ["C", 0.8333, 0.8333, 0.0676], ["C", 0.6667, 1.0, 0.0676], ["C", 0.8333, 0.3333, 0.0676], ["C", 0.0, 0.6667, 0.0676], ["C", 0.0, 0.1667, 0.0676], ["Si", 0.1667, 0.5, 0.1083], ["Si", 0.3333, 0.8333, 0.1083], ["Si", 0.1667, 1.0, 0.1083], ["Si", 0.3333, 0.3333, 0.1083], ["Si", 0.5, 0.6667, 0.1083], ["Si", 0.5, 0.1667, 0.1083], ["Si", 0.6667, 0.5, 0.1083], ["Si", 0.8333, 0.8333, 0.1083], ["Si", 0.6667, 1.0, 0.1083], ["Si", 0.8333, 0.3333, 0.1083], ["Si", 0.0, 0.6667, 0.1083], ["Si", 0.0, 0.1667, 0.1083], ["C", 0.1667, 0.6667, 0.1218], ["C", 0.3333, 0.0, 0.1218], ["C", 0.1667, 0.1667, 0.1218], ["C", 0.3333, 0.5, 0.1218], ["C", 0.5, 0.8333, 0.1218], ["C", 0.5, 0.3333, 0.1218], ["C", 0.6667, 0.6667, 0.1218], ["C", 0.8333, 0.0, 0.1218], ["C", 0.6667, 0.1667, 0.1218], ["C", 0.8333, 0.5, 0.1218], ["C", 0.0, 0.8333, 0.1218], ["C", 0.0, 0.3333, 0.1218], ["Si", 0.1667, 0.6667, 0.1624], ["Si", 0.3333, 0.0, 0.1624], ["Si", 0.1667, 0.1667, 0.1624], ["Si", 0.3333, 0.5, 0.1624], ["Si", 0.5, 0.8333, 0.1624], ["Si", 0.5, 0.3333, 0.1624], ["Si", 0.6667, 0.6667, 0.1624], ["Si", 0.8333, 0.0, 0.1624], ["Si", 0.6667, 0.1667, 0.1624], ["Si", 0.8333, 0.5, 0.1624], ["Si", 0.0, 0.8333, 0.1624], ["Si", 0.0, 0.3333, 0.1624], ["C", 1.0, 0.5, 0.1758], ["C", 0.1667, 0.8333, 0.1758], ["C", 0.0, 0.0, 0.1758], ["C", 0.1667, 0.3333, 0.1758], ["C", 0.3333, 0.6667, 0.1758], ["C", 0.3333, 0.1667, 0.1758], ["C", 0.5, 0.5, 0.1758], ["C", 0.6667, 0.8333, 0.1758], ["C", 0.5, 1.0, 0.1758], ["C", 0.6667, 0.3333, 0.1758], ["C", 0.8333, 0.6667, 0.1758], ["C", 0.8333, 0.1667, 0.1758], ["Si", 1.0, 0.5, 0.2166], ["Si", 0.1667, 0.8333, 0.2166], ["Si", 0.0, 0.0, 0.2166], ["Si", 0.1667, 0.3333, 0.2166], ["Si", 0.3333, 0.6667, 0.2166], ["Si", 0.3333, 0.1667, 0.2166], ["Si", 0.5, 0.5, 0.2166], ["Si", 0.6667, 0.8333, 0.2166], ["Si", 0.5, 1.0, 0.2166], ["Si", 0.6667, 0.3333, 0.2166], ["Si", 0.8333, 0.6667, 0.2166], ["Si", 0.8333, 0.1667, 0.2166], ["C", 0.1667, 0.6667, 0.2301], ["C", 0.3333, 0.0, 0.2301], ["C", 0.1667, 0.1667, 0.2301], ["C", 0.3333, 0.5, 0.2301], ["C", 0.5, 0.8333, 0.2301], ["C", 0.5, 0.3333, 0.2301], ["C", 0.6667, 0.6667, 0.2301], ["C", 0.8333, 0.0, 0.2301], ["C", 0.6667, 0.1667, 0.2301], ["C", 0.8333, 0.5, 0.2301], ["C", 0.0, 0.8333, 0.2301], ["C", 0.0, 0.3333, 0.2301], ["H", 0.1667, 0.6667, 0.2531], ["H", 0.3333, 0.0, 0.2531], ["H", 0.1667, 0.1667, 0.2531], ["H", 0.3333, 0.5, 0.2531], ["H", 0.5, 0.8333, 0.2531], ["H", 0.5, 0.3333, 0.2531], ["H", 0.6667, 0.6667, 0.2531], ["H", 0.8333, 0.0, 0.2531], ["H", 0.6667, 0.1667, 0.2531], ["H", 0.8333, 0.5, 0.2531], ["H", 0.0, 0.8333, 0.2531], ["H", 0.0, 0.3333, 0.2531], ["O", 0.9941, 0.4966, 0.6257], ["O", 0.1287, 0.2099, 0.7354], ["N", 0.9814, 0.8353, 0.7357], ["O", 0.7806, 0.5629, 0.6848], ["N", 0.0942, 0.3045, 0.9097], ["Mg", 0.3535, 0.3812, 0.6487], ["O", 0.162, 0.7222, 0.6906], ["O", 0.4925, 0.0274, 0.6272], ["O", 0.3068, 0.6181, 0.7355], ["Y", 0.8498, 0.3261, 0.9339], ["O", 0.5148, 0.0035, 0.9638], ["Mg", 0.9886, 0.3047, 0.828], ["N", 0.0088, 0.9388, 0.9075], ["Y", 0.5144, 0.1548, 0.924], ["Mg", 0.876, 0.9645, 0.7198], ["O", 0.6958, 0.0558, 0.8276], ["Mg", 0.6563, 0.5077, 0.6469], ["Mg", 0.0579, 0.1259, 0.7763], ["Mg", 0.0651, 0.1238, 0.8837], ["O", 0.3874, 0.5562, 0.9065], ["Mg", 0.2026, 0.5634, 0.6981], ["Y", 0.5996, 0.0167, 0.7123], ["O", 0.577, 0.5071, 0.7331], ["O", 0.6687, 0.8216, 0.9167], ["O", 0.5039, 0.5074, 0.9629], ["O", 0.1793, 0.3416, 0.9649], ["Y", 0.5903, 0.7157, 0.8781], ["O", 0.8262, 0.6538, 0.6252], ["Mg", 0.991, 0.655, 0.9475], ["Mg", 0.7199, 0.6168, 0.8305], ["O", 0.741, 0.6181, 0.8725], ["O", 0.5559, 0.9498, 0.7604], ["Mg", 0.8559, 0.9971, 0.8236], ["Mg", 0.7756, 0.6746, 0.7189], ["O", 0.7129, 0.8007, 0.8371], ["Y", 0.3388, 0.8629, 0.6576], ["Mg", 0.0189, 0.1711, 0.945], ["N", 0.6811, 0.3293, 0.9608], ["O", 0.5056, 0.8306, 0.6814], ["Mg", 0.6615, 0.8406, 0.7625], ["O", 0.6616, 0.2366, 0.6924], ["O", 0.5069, 0.5281, 0.6247], ["O", 0.1713, 0.8171, 0.8502], ["Mg", 0.1641, 0.9792, 0.9382], ["Mg", 0.5167, 0.6838, 0.9442], ["O", 0.3213, 0.9476, 0.9125], ["O", 0.0283, 0.1517, 0.8432], ["O", 0.5475, 0.4062, 0.8276], ["Y", 0.6204, 0.2315, 0.8201], ["Y", 0.8165, 0.2978, 0.653], ["Mg", 0.9778, 0.458, 0.8734], ["Mg", 0.152, 0.4738, 0.645], ["Mg", 0.6613, 0.4881, 0.9443], ["Mg", 0.2353, 0.419, 0.8752], ["O", 0.9777, 0.5003, 0.7455], ["Mg", 0.3658, 0.9364, 0.8712], ["N", 0.1538, 0.8272, 0.9639], ["O", 0.3039, 0.2796, 0.8727], ["O", 0.491, 0.3587, 0.6706], ["Mg", 0.9237, 0.8277, 0.7785], ["Y", 0.1861, 0.0494, 0.7157], ["N", 0.1499, 0.8328, 0.6291], ["Mg", 0.6036, 0.3857, 0.7036], ["O", 0.1386, 0.4848, 0.8489], ["O", 0.6653, 0.8315, 0.626], ["O", 0.2271, 0.737, 0.7921], ["Mg", 0.8223, 0.4734, 0.7717], ["O", 0.0005, 0.0022, 0.9653], ["N", 0.9929, 0.5689, 0.9088], ["O", 0.3256, 0.1653, 0.9602], ["O", 0.9727, 0.2633, 0.7873], ["Mg", 0.4844, 0.1921, 0.6509], ["Mg", 0.4636, 0.0786, 0.7681], ["Mg", 0.239, 0.6812, 0.8343], ["N", 0.6651, 0.2658, 0.7728], ["O", 0.7923, 0.6232, 0.7912], ["Mg", 0.4832, 0.6434, 0.7097], ["O", 0.5137, 0.6961, 0.7882], ["Mg", 0.3847, 0.7534, 0.7686], ["O", 0.9701, 0.9768, 0.6202], ["Y", 0.1473, 0.0325, 0.6466], ["O", 0.3123, 0.9681, 0.7403], ["Mg", 0.3326, 0.8498, 0.9475], ["O", 0.8442, 0.9649, 0.7801], ["N", 0.8311, 0.15, 0.6272], ["O", 0.8483, 0.1594, 0.965], ["O", 0.1808, 0.3339, 0.6251], ["O", 0.6813, 0.8422, 0.9675], ["N", 0.2778, 0.3369, 0.7884], ["Y", 0.2674, 0.2005, 0.8243], ["Y", 0.1259, 0.7394, 0.7377], ["Mg", 0.4936, 0.6951, 0.6473], ["O", 0.8305, 0.3284, 0.848], ["Mg", 0.5222, 0.3504, 0.8706], ["O", 0.3404, 0.1966, 0.6238], ["Mg", 0.8613, 0.34, 0.7167], ["O", 0.6621, 0.3409, 0.6259], ["N", 0.0059, 0.032, 0.6828], ["Mg", 0.5661, 0.8451, 0.8216], ["Y", 0.1505, 0.4037, 0.7593], ["O", 0.8238, 0.6689, 0.9627], ["O", 0.5165, 0.1547, 0.8674], ["Y", 0.9821, 0.6526, 0.6574], ["O", 0.3892, 0.0818, 0.8078], ["Mg", 0.0179, 0.2179, 0.6982], ["Mg", 0.2072, 0.8966, 0.8095], ["Y", 0.5115, 0.4816, 0.7798], ["Mg", 0.7791, 0.1445, 0.7689], ["N", 0.016, 0.3991, 0.6827], ["Mg", 0.703, 0.1395, 0.8688], ["O", 0.6795, 0.7956, 0.723], ["O", 0.3196, 0.6689, 0.6262], ["Y", 0.3351, 0.3428, 0.9282], ["O", 0.0898, 0.9858, 0.8009], ["N", 0.3451, 0.6788, 0.962], ["O", 0.5393, 0.3716, 0.9125], ["O", 0.4327, 0.7896, 0.8544], ["N", 0.8271, 0.1322, 0.7246], ["O", 0.3452, 0.534, 0.6751], ["Mg", 0.8384, 0.987, 0.6464], ["Y", 0.1786, 0.5272, 0.9318], ["Mg", 0.6766, 0.9918, 0.9413], ["Mg", 0.8447, 0.8499, 0.9394], ["Y", 0.9825, 0.7535, 0.8818], ["O", 0.3199, 0.0436, 0.677], ["O", 0.0117, 0.4973, 0.9661], ["N", 0.6994, 0.133, 0.911]]}, "structure_after_r2scan": {"lattice_angstrom": [[9.228, 5.328, 0.0], [-9.228, 5.328, 0.0], [0.0, 0.0, 46.507]], "sites_fractional": [["Si", 0.9961, 0.4993, 0.5894], ["Si", 0.1598, 0.8342, 0.5914], ["Si", 0.9908, 0.9955, 0.5858], ["Si", 0.1651, 0.3313, 0.5894], ["Si", 0.3275, 0.6689, 0.5895], ["Si", 0.3328, 0.1725, 0.5882], ["Si", 0.4995, 0.5072, 0.5886], ["Si", 0.6651, 0.835, 0.5899], ["Si", 0.4974, 0.0063, 0.5914], ["Si", 0.664, 0.3343, 0.5895], ["Si", 0.83, 0.6668, 0.5894], ["Si", 0.8304, 0.1621, 0.5911], ["C", 0.1619, 0.6678, 0.5766], ["C", 0.3298, 0.0018, 0.5768], ["C", 0.1633, 0.1659, 0.5753], ["C", 0.3305, 0.5023, 0.5761], ["C", 0.4967, 0.8364, 0.5775], ["C", 0.4999, 0.3387, 0.5759], ["C", 0.6658, 0.6695, 0.5756], ["C", 0.8269, 0.9988, 0.5743], ["C", 0.6646, 0.1682, 0.5767], ["C", 0.8307, 0.4996, 0.5762], ["C", 0.9961, 0.8305, 0.575], ["C", 0.9983, 0.3332, 0.5768], ["Si", 0.1657, 0.667, 0.5355], ["Si", 0.3325, 0.9998, 0.5358], ["Si", 0.1662, 0.1666, 0.5348], ["Si", 0.3327, 0.5005, 0.5353], ["Si", 0.4997, 0.8344, 0.5359], ["Si", 0.5004, 0.3343, 0.5351], ["Si", 0.6669, 0.6676, 0.5351], ["Si", 0.8313, 0.9995, 0.5347], ["Si", 0.6662, 0.1667, 0.5358], ["Si", 0.8329, 0.4996, 0.5353], ["Si", 0.9994, 0.832, 0.5349], ["Si", 0.9996, 0.3331, 0.5357], ["C", 0.1667, 0.5, 0.5217], ["C", 0.3333, 0.8333, 0.5217], ["C", 0.1667, 1.0, 0.5217], ["C", 0.3333, 0.3333, 0.5217], ["C", 0.5, 0.6667, 0.5217], ["C", 0.5, 0.1667, 0.5217], ["C", 0.6667, 0.5, 0.5217], ["C", 0.8333, 0.8333, 0.5217], ["C", 0.6667, 1.0, 0.5217], ["C", 0.8333, 0.3333, 0.5217], ["C", 0.0, 0.6667, 0.5217], ["C", 0.0, 0.1667, 0.5217], ["Si", 0.1667, 0.5, 0.481], ["Si", 0.3333, 0.8333, 0.481], ["Si", 0.1667, 1.0, 0.481], ["Si", 0.3333, 0.3333, 0.481], ["Si", 0.5, 0.6667, 0.481], ["Si", 0.5, 0.1667, 0.481], ["Si", 0.6667, 0.5, 0.481], ["Si", 0.8333, 0.8333, 0.481], ["Si", 0.6667, 1.0, 0.481], ["Si", 0.8333, 0.3333, 0.481], ["Si", 0.0, 0.6667, 0.481], ["Si", 0.0, 0.1667, 0.481], ["C", 0.1667, 0.6667, 0.4674], ["C", 0.3333, 0.0, 0.4674], ["C", 0.1667, 0.1667, 0.4674], ["C", 0.3333, 0.5, 0.4674], ["C", 0.5, 0.8333, 0.4674], ["C", 0.5, 0.3333, 0.4674], ["C", 0.6667, 0.6667, 0.4674], ["C", 0.8333, 0.0, 0.4674], ["C", 0.6667, 0.1667, 0.4674], ["C", 0.8333, 0.5, 0.4674], ["C", 0.0, 0.8333, 0.4674], ["C", 0.0, 0.3333, 0.4674], ["Si", 0.1667, 0.6667, 0.4268], ["Si", 0.3333, 0.0, 0.4268], ["Si", 0.1667, 0.1667, 0.4268], ["Si", 0.3333, 0.5, 0.4268], ["Si", 0.5, 0.8333, 0.4268], ["Si", 0.5, 0.3333, 0.4268], ["Si", 0.6667, 0.6667, 0.4268], ["Si", 0.8333, 0.0, 0.4268], ["Si", 0.6667, 0.1667, 0.4268], ["Si", 0.8333, 0.5, 0.4268], ["Si", 0.0, 0.8333, 0.4268], ["Si", 0.0, 0.3333, 0.4268], ["C", 1.0, 0.5, 0.4134], ["C", 0.1667, 0.8333, 0.4134], ["C", 0.0, 0.0, 0.4134], ["C", 0.1667, 0.3333, 0.4134], ["C", 0.3333, 0.6667, 0.4134], ["C", 0.3333, 0.1667, 0.4134], ["C", 0.5, 0.5, 0.4134], ["C", 0.6667, 0.8333, 0.4134], ["C", 0.5, 1.0, 0.4134], ["C", 0.6667, 0.3333, 0.4134], ["C", 0.8333, 0.6667, 0.4134], ["C", 0.8333, 0.1667, 0.4134], ["Si", 1.0, 0.5, 0.3727], ["Si", 0.1667, 0.8333, 0.3727], ["Si", 0.0, 0.0, 0.3727], ["Si", 0.1667, 0.3333, 0.3727], ["Si", 0.3333, 0.6667, 0.3727], ["Si", 0.3333, 0.1667, 0.3727], ["Si", 0.5, 0.5, 0.3727], ["Si", 0.6667, 0.8333, 0.3727], ["Si", 0.5, 1.0, 0.3727], ["Si", 0.6667, 0.3333, 0.3727], ["Si", 0.8333, 0.6667, 0.3727], ["Si", 0.8333, 0.1667, 0.3727], ["C", 0.1667, 0.6667, 0.3591], ["C", 0.3333, 0.0, 0.3591], ["C", 0.1667, 0.1667, 0.3591], ["C", 0.3333, 0.5, 0.3591], ["C", 0.5, 0.8333, 0.3591], ["C", 0.5, 0.3333, 0.3591], ["C", 0.6667, 0.6667, 0.3591], ["C", 0.8333, 0.0, 0.3591], ["C", 0.6667, 0.1667, 0.3591], ["C", 0.8333, 0.5, 0.3591], ["C", 0.0, 0.8333, 0.3591], ["C", 0.0, 0.3333, 0.3591], ["H", 0.1667, 0.6667, 0.3361], ["H", 0.3333, 0.0, 0.3361], ["H", 0.1667, 0.1667, 0.3361], ["H", 0.3333, 0.5, 0.3361], ["H", 0.5, 0.8333, 0.3361], ["H", 0.5, 0.3333, 0.3361], ["H", 0.6667, 0.6667, 0.3361], ["H", 0.8333, 0.0, 0.3361], ["H", 0.6667, 0.1667, 0.3361], ["H", 0.8333, 0.5, 0.3361], ["H", 0.0, 0.8333, 0.3361], ["H", 0.0, 0.3333, 0.3361], ["Si", 0.0053, 0.4983, 0.0016], ["Si", 0.1637, 0.8289, 0.9995], ["Si", 0.0011, 0.998, 0.0009], ["Si", 0.172, 0.3347, 0.0005], ["Si", 0.3366, 0.6682, 0.9985], ["Si", 0.3337, 0.1635, 0.9973], ["Si", 0.5002, 0.498, 0.9995], ["Si", 0.67, 0.834, 0.0022], ["Si", 0.5045, 0.9999, 0.9998], ["Si", 0.6711, 0.3297, 0.997], ["Si", 0.8323, 0.6658, 0.9998], ["Si", 0.8373, 0.1639, 0.001], ["C", 0.1698, 0.6658, 0.014], ["C", 0.3353, 0.9995, 0.0121], ["C", 0.1699, 0.1659, 0.0127], ["C", 0.3367, 0.5009, 0.0131], ["C", 0.5022, 0.8337, 0.0138], ["C", 0.5015, 0.3307, 0.0112], ["C", 0.6662, 0.6635, 0.0134], ["C", 0.8366, 0.9995, 0.0147], ["C", 0.6704, 0.1658, 0.013], ["C", 0.8353, 0.4995, 0.0124], ["C", 0.998, 0.831, 0.0137], ["C", 0.0032, 0.331, 0.0139], ["Si", 0.1677, 0.6668, 0.0541], ["Si", 0.3338, 0.0003, 0.0534], ["Si", 0.1677, 0.1665, 0.0538], ["Si", 0.334, 0.5004, 0.0539], ["Si", 0.4997, 0.8333, 0.0541], ["Si", 0.4999, 0.3323, 0.0531], ["Si", 0.6664, 0.6656, 0.0542], ["Si", 0.8339, 0.0001, 0.0548], ["Si", 0.6671, 0.1666, 0.0538], ["Si", 0.8333, 0.5001, 0.0536], ["Si", 0.9992, 0.8324, 0.0542], ["Si", 0.0006, 0.3328, 0.0544], ["C", 0.1667, 0.5, 0.0676], ["C", 0.3333, 0.8333, 0.0676], ["C", 0.1667, 1.0, 0.0676], ["C", 0.3333, 0.3333, 0.0676], ["C", 0.5, 0.6667, 0.0676], ["C", 0.5, 0.1667, 0.0676], ["C", 0.6667, 0.5, 0.0676], ["C", 0.8333, 0.8333, 0.0676], ["C", 0.6667, 1.0, 0.0676], ["C", 0.8333, 0.3333, 0.0676], ["C", 0.0, 0.6667, 0.0676], ["C", 0.0, 0.1667, 0.0676], ["Si", 0.1667, 0.5, 0.1083], ["Si", 0.3333, 0.8333, 0.1083], ["Si", 0.1667, 1.0, 0.1083], ["Si", 0.3333, 0.3333, 0.1083], ["Si", 0.5, 0.6667, 0.1083], ["Si", 0.5, 0.1667, 0.1083], ["Si", 0.6667, 0.5, 0.1083], ["Si", 0.8333, 0.8333, 0.1083], ["Si", 0.6667, 1.0, 0.1083], ["Si", 0.8333, 0.3333, 0.1083], ["Si", 0.0, 0.6667, 0.1083], ["Si", 0.0, 0.1667, 0.1083], ["C", 0.1667, 0.6667, 0.1218], ["C", 0.3333, 0.0, 0.1218], ["C", 0.1667, 0.1667, 0.1218], ["C", 0.3333, 0.5, 0.1218], ["C", 0.5, 0.8333, 0.1218], ["C", 0.5, 0.3333, 0.1218], ["C", 0.6667, 0.6667, 0.1218], ["C", 0.8333, 0.0, 0.1218], ["C", 0.6667, 0.1667, 0.1218], ["C", 0.8333, 0.5, 0.1218], ["C", 0.0, 0.8333, 0.1218], ["C", 0.0, 0.3333, 0.1218], ["Si", 0.1667, 0.6667, 0.1624], ["Si", 0.3333, 0.0, 0.1624], ["Si", 0.1667, 0.1667, 0.1624], ["Si", 0.3333, 0.5, 0.1624], ["Si", 0.5, 0.8333, 0.1624], ["Si", 0.5, 0.3333, 0.1624], ["Si", 0.6667, 0.6667, 0.1624], ["Si", 0.8333, 0.0, 0.1624], ["Si", 0.6667, 0.1667, 0.1624], ["Si", 0.8333, 0.5, 0.1624], ["Si", 0.0, 0.8333, 0.1624], ["Si", 0.0, 0.3333, 0.1624], ["C", 1.0, 0.5, 0.1758], ["C", 0.1667, 0.8333, 0.1758], ["C", 0.0, 0.0, 0.1758], ["C", 0.1667, 0.3333, 0.1758], ["C", 0.3333, 0.6667, 0.1758], ["C", 0.3333, 0.1667, 0.1758], ["C", 0.5, 0.5, 0.1758], ["C", 0.6667, 0.8333, 0.1758], ["C", 0.5, 1.0, 0.1758], ["C", 0.6667, 0.3333, 0.1758], ["C", 0.8333, 0.6667, 0.1758], ["C", 0.8333, 0.1667, 0.1758], ["Si", 1.0, 0.5, 0.2166], ["Si", 0.1667, 0.8333, 0.2166], ["Si", 0.0, 0.0, 0.2166], ["Si", 0.1667, 0.3333, 0.2166], ["Si", 0.3333, 0.6667, 0.2166], ["Si", 0.3333, 0.1667, 0.2166], ["Si", 0.5, 0.5, 0.2166], ["Si", 0.6667, 0.8333, 0.2166], ["Si", 0.5, 1.0, 0.2166], ["Si", 0.6667, 0.3333, 0.2166], ["Si", 0.8333, 0.6667, 0.2166], ["Si", 0.8333, 0.1667, 0.2166], ["C", 0.1667, 0.6667, 0.2301], ["C", 0.3333, 0.0, 0.2301], ["C", 0.1667, 0.1667, 0.2301], ["C", 0.3333, 0.5, 0.2301], ["C", 0.5, 0.8333, 0.2301], ["C", 0.5, 0.3333, 0.2301], ["C", 0.6667, 0.6667, 0.2301], ["C", 0.8333, 0.0, 0.2301], ["C", 0.6667, 0.1667, 0.2301], ["C", 0.8333, 0.5, 0.2301], ["C", 0.0, 0.8333, 0.2301], ["C", 0.0, 0.3333, 0.2301], ["H", 0.1667, 0.6667, 0.2531], ["H", 0.3333, 0.0, 0.2531], ["H", 0.1667, 0.1667, 0.2531], ["H", 0.3333, 0.5, 0.2531], ["H", 0.5, 0.8333, 0.2531], ["H", 0.5, 0.3333, 0.2531], ["H", 0.6667, 0.6667, 0.2531], ["H", 0.8333, 0.0, 0.2531], ["H", 0.6667, 0.1667, 0.2531], ["H", 0.8333, 0.5, 0.2531], ["H", 0.0, 0.8333, 0.2531], ["H", 0.0, 0.3333, 0.2531], ["O", 0.9928, 0.4964, 0.6261], ["O", 0.1253, 0.1927, 0.7351], ["N", 0.9754, 0.8203, 0.7363], ["O", 0.7752, 0.5562, 0.6832], ["N", 0.0905, 0.2976, 0.9091], ["Mg", 0.3506, 0.3785, 0.6488], ["O", 0.1537, 0.7076, 0.6901], ["O", 0.4882, 0.0206, 0.6269], ["O", 0.2972, 0.6041, 0.735], ["Y", 0.8477, 0.3214, 0.9342], ["O", 0.5114, 0.9975, 0.9638], ["Mg", 0.9826, 0.2858, 0.8274], ["N", 0.0103, 0.934, 0.9077], ["Y", 0.5115, 0.145, 0.9247], ["Mg", 0.8533, 0.9318, 0.7168], ["O", 0.6901, 0.0344, 0.8285], ["Mg", 0.652, 0.5025, 0.6466], ["Mg", 0.0406, 0.0965, 0.7747], ["Mg", 0.0639, 0.1163, 0.8837], ["O", 0.3867, 0.547, 0.9062], ["Mg", 0.1832, 0.5422, 0.6989], ["Y", 0.5828, 0.017, 0.7135], ["O", 0.6338, 0.4703, 0.7408], ["O", 0.6679, 0.8149, 0.9163], ["O", 0.503, 0.502, 0.9628], ["O", 0.1774, 0.3367, 0.9647], ["Y", 0.5917, 0.7015, 0.8784], ["O", 0.8213, 0.6518, 0.6247], ["Mg", 0.9895, 0.647, 0.948], ["Mg", 0.7275, 0.5996, 0.8328], ["O", 0.7556, 0.619, 0.8744], ["O", 0.5433, 0.924, 0.7599], ["Mg", 0.8479, 0.9754, 0.824], ["Mg", 0.7775, 0.6502, 0.7204], ["O", 0.7055, 0.7768, 0.8365], ["Y", 0.3339, 0.855, 0.6571], ["Mg", 0.0161, 0.1664, 0.9449], ["N", 0.6787, 0.3244, 0.9605], ["O", 0.5079, 0.8355, 0.682], ["Mg", 0.6512, 0.819, 0.7615], ["O", 0.6625, 0.231, 0.6919], ["O", 0.5038, 0.5241, 0.6245], ["O", 0.1695, 0.8018, 0.8502], ["Mg", 0.1593, 0.9742, 0.9395], ["Mg", 0.5165, 0.6791, 0.9443], ["O", 0.321, 0.9357, 0.912], ["O", 0.0209, 0.1319, 0.8427], ["O", 0.5496, 0.394, 0.829], ["Y", 0.6196, 0.2145, 0.8203], ["Y", 0.8168, 0.2962, 0.6525], ["Mg", 0.9765, 0.4391, 0.8739], ["Mg", 0.15, 0.4705, 0.6452], ["Mg", 0.6586, 0.4824, 0.9435], ["Mg", 0.236, 0.4103, 0.875], ["O", 0.9585, 0.486, 0.7432], ["Mg", 0.3651, 0.9207, 0.871], ["N", 0.1514, 0.8207, 0.9638], ["O", 0.2951, 0.2637, 0.8716], ["O", 0.4852, 0.3533, 0.6715], ["Mg", 0.9107, 0.8035, 0.7793], ["Y", 0.1771, 0.029, 0.7161], ["N", 0.1492, 0.8325, 0.6287], ["Mg", 0.6068, 0.3754, 0.7029], ["O", 0.1349, 0.4674, 0.848], ["O", 0.6635, 0.8292, 0.6254], ["O", 0.2197, 0.7202, 0.7919], ["Mg", 0.7825, 0.4459, 0.7657], ["O", 0.9998, 0.9988, 0.9652], ["N", 0.9959, 0.5595, 0.909], ["O", 0.3247, 0.1604, 0.9603], ["O", 0.9739, 0.2428, 0.7863], ["Mg", 0.4821, 0.187, 0.6506], ["Mg", 0.4543, 0.0548, 0.7697], ["Mg", 0.2343, 0.6648, 0.8343], ["N", 0.6583, 0.2315, 0.7738], ["O", 0.7882, 0.6024, 0.793], ["Mg", 0.4697, 0.6656, 0.7063], ["O", 0.5046, 0.6749, 0.7877], ["Mg", 0.3761, 0.7333, 0.7689], ["O", 0.9736, 0.9797, 0.6201], ["Y", 0.1481, 0.0306, 0.6466], ["O", 0.3098, 0.9532, 0.7397], ["Mg", 0.3297, 0.8425, 0.9476], ["O", 0.8302, 0.9415, 0.7805], ["N", 0.8309, 0.1492, 0.627], ["O", 0.8471, 0.1557, 0.9651], ["O", 0.1801, 0.3329, 0.6248], ["O", 0.6807, 0.8378, 0.9673], ["N", 0.284, 0.3204, 0.7879], ["Y", 0.2556, 0.1789, 0.8239], ["Y", 0.1169, 0.7205, 0.7389], ["Mg", 0.4918, 0.6907, 0.6456], ["O", 0.8286, 0.3112, 0.8481], ["Mg", 0.5058, 0.321, 0.8704], ["O", 0.3396, 0.1948, 0.6237], ["Mg", 0.8592, 0.3198, 0.7162], ["O", 0.6597, 0.3377, 0.6258], ["N", 0.9962, 0.0095, 0.6823], ["Mg", 0.561, 0.8237, 0.8215], ["Y", 0.1592, 0.3848, 0.7604], ["O", 0.8221, 0.6631, 0.9624], ["O", 0.512, 0.1359, 0.867], ["Y", 0.9769, 0.6574, 0.6564], ["O", 0.3804, 0.0635, 0.8087], ["Mg", 0.008, 0.194, 0.699], ["Mg", 0.1993, 0.8782, 0.8099], ["Y", 0.5199, 0.4707, 0.7832], ["Mg", 0.7756, 0.1234, 0.7688], ["N", 0.0109, 0.3737, 0.6827], ["Mg", 0.6997, 0.1236, 0.869], ["O", 0.6631, 0.7507, 0.7234], ["O", 0.3184, 0.6677, 0.6256], ["Y", 0.3333, 0.3362, 0.9292], ["O", 0.0787, 0.964, 0.8006], ["N", 0.3437, 0.6725, 0.9618], ["O", 0.5328, 0.3596, 0.9118], ["O", 0.4278, 0.7696, 0.8543], ["N", 0.8123, 0.1039, 0.7239], ["O", 0.3399, 0.5372, 0.6741], ["Mg", 0.8359, 0.9834, 0.6455], ["Y", 0.1773, 0.5196, 0.9319], ["Mg", 0.6754, 0.9864, 0.942], ["Mg", 0.844, 0.8445, 0.9397], ["Y", 0.9921, 0.7475, 0.8831], ["O", 0.3193, 0.0363, 0.6772], ["O", 0.0105, 0.4909, 0.9662], ["N", 0.6999, 0.1277, 0.9113]]}, "definitions": "The barrier for holes is the channel's valence edge less the insulator's, and that for electrons is the insulator's conduction edge less the channel's. By our own rule, the glass's valence edge passes over one filled level for every 20 anions, which in oxides usually puts it 0.2 to 0.7 eV under the highest, and with nitrogen can put it further. Its conduction edge passes over up to as many empty levels that are spread over fewer than ten atoms.", "run_times": ["r²SCAN and HSE06 on the channel's crystal (8 atoms): 8 s on 16 vCPUs (Intel Xeon).", "melt, quench and vibrations of the glass with PET-MAD, 6 runs (123 atoms): 876 to 2,279 s each on 4 vCPUs (AMD EPYC, Intel Xeon).", "r²SCAN relaxation of the glass in the DFT code, 6 runs (123 atoms): 94 to 448 s each on 16 vCPUs (AMD EPYC, Intel Xeon).", "levels of the glass in the DFT code, once with HSE06 and twice with dielectric-dependent PBE0, 6 runs (123 atoms): 321 to 802 s each on 16 vCPUs (AMD EPYC, Intel Xeon).", "melt and quench of the insulator on the channel with PET-MAD, 10 runs (295 atoms): 813 to 1,459 s each on 16 vCPUs (AMD EPYC, Intel Xeon).", "r²SCAN relaxation of the stack in the DFT code, 10 runs (391 atoms): 237 to 589 s each on 16 vCPUs (AMD EPYC, Intel Xeon)."]}